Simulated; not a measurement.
{"formula": "CsAs3O8", "space_group": "C2/c", "property": "elastic stiffness", "method": {"name": "r²SCAN, from the stresses under strains of about 1% with the atoms relaxed, at 0 K", "program": "dft", "known_error": "In our tests of r²SCAN on semiconductors and insulators without moments, the bulk modulus was typically 6% from the measured one (167 crystals), and the shear modulus 4%, mostly too high (57)."}, "notes": ["The constants are the independent ones, in Voigt's notation, with x along a and y in the plane of a and b.", "The first three moduli are a polycrystal's, as Hill's means of Reuss's and Voigt's bounds, and they give the sound speeds and the Debye temperature. The hydrostatic bulk modulus is a single crystal's, in the limit of zero pressure. The minimum conductivity is Cahill's estimate of what vibrations alone would carry in the same solid fully disordered, at high temperature, and isn't the crystal's.", "An elastically stable crystal can still have unstable vibrations.", "The remaining notes are on the crystal's structure and ground state.", "The gap in r²SCAN is typically 20 to 30% too narrow, by our tests."], "values": {"bulk_modulus_GPa": 67.2, "shear_modulus_GPa": 29.7, "young_modulus_GPa": 77.6, "poisson_ratio": 0.31, "elastically_stable": true, "elastic_constants_GPa": {"C11": 85.0, "C12": 61.0, "C13": 53.3, "C22": 112, "C23": 47.6, "C33": 98.0, "C44": 29.1, "C55": 41.6, "C66": 47.4, "C15": -16.7, "C25": -5.5, "C35": -5.0, "C46": -0.1}, "density_g_per_cm3": 4.56, "hydrostatic_bulk_modulus_GPa": 65.5, "bulk_modulus_bounds_GPa": [65.5, 68.8], "shear_modulus_bounds_GPa": [26.8, 32.5], "universal_anisotropy_index": 1.1, "bulk_over_shear_modulus": 2.26, "young_moduli_along_x_y_z_GPa": [38.3, 66.5, 62.7], "linear_compressibilities_along_x_y_z_per_TPa": [7.2, 3.06, 5.0], "longitudinal_sound_speed_km_per_s": 4.84, "transverse_sound_speed_km_per_s": 2.55, "mean_sound_speed_km_per_s": 2.85, "debye_temperature_K": 346, "minimum_lattice_thermal_conductivity_W_per_m_K": 0.92}, "structure": {"cell": {"a": 8.566, "b": 11.747, "c": 7.625, "beta": 112.7}, "sites": [["Cs", "4e", 0, 0.0763, 0.25], ["As", "4e", 0, 0.4311, 0.25], ["As", "8f", 0.1222, 0.3267, 0.9284], ["O", "8f", 0.1038, 0.3244, 0.68], ["O", "8f", 0.1131, 0.3417, 0.1707], ["O", "8f", 0.1403, 0.4896, 0.9272], ["O", "8f", 0.1504, 0.1734, 0.9702]], "relaxed_in": "r²SCAN", "starting_structure": "a measured one from the Crystallography Open Database"}, "ground_state": {"method": "r²SCAN", "program": "dft", "energy_above_hull_meV_per_atom": 0, "magnetic_order": "none"}, "run_times": {"this_property": ["r²SCAN relaxation in a fixed cell for the elastic constants, 2 runs (24 atoms, 4×4×4 k-mesh, 7 steps): 66 s to 4.0 min each on 4 vCPUs.", "r²SCAN relaxation in a fixed cell for the elastic constants, 2 runs (24 atoms, 4×4×4 k-mesh, 7 steps): 4 s each on one H100 GPU.", "r²SCAN relaxation in a fixed cell for the elastic constants, 5 runs (24 atoms, 4×4×4 k-mesh): from 20 s (3 steps) to 31 s (7 steps) on 16 vCPUs (AMD EPYC), summing to 2.0 min.", "Together these used 53 vCPU-minutes and 8 s of an H100."]}}